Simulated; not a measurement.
{"formula": "Li2GeAs2", "space_group": "P2_1/c", "property": "Bader charges", "method": {"name": "r²SCAN, with Bader's analysis of the density", "program": "our DFT code", "known_error": "In our tests on over 100 crystals, our DFT code's and VASP's mean charges of an element differed by 0.01 e in the median, and by about 0.3 e at most, in perchlorates, where our DFT code's match a calculation with all the electrons."}, "notes": ["Sites are numbered by element in the order of the structure's list, and are given only where an element's atoms differ by 0.05 e or more.", "A Bader charge is not an oxidation state: in a salt it's usually smaller, and in an alloy it also counts how the atoms share the space.", "Our own script averages the atoms' charges, and gives any maximum of the density on a bond between two like atoms of a non-metal or metalloid to those atoms."], "caution": "The crystal's structure or ground state is in some doubt; see the notes after the results.", "values": {"mean_charges_e": {"Li": 0.87, "Ge": 0.47, "As": -1.11}, "charges_of_unlike_sites_e": {"As1": -1.57, "As2": -0.65}, "mean_basin_volumes_Å3": {"Li": 4.1, "Ge": 19.7, "As": 38.0}}, "structure": {"cell": {"a": 9.465, "b": 6.74, "c": 6.523, "beta": 92.49}, "sites": [["Li", "4e", 0.0348, 0.218, 0.0024], ["Li", "4e", 0.2239, 0.6492, 0.8848], ["Ge", "4e", 0.3669, 0.084, 0.8347], ["As", "4e", 0.1349, 0.5171, 0.2257], ["As", "4e", 0.3995, 0.0757, 0.2121]], "relaxed_in": "r²SCAN", "starting_structure": "a calculated one from the Alexandria database"}, "ground_state": {"method": "r²SCAN", "program": "our DFT code", "energy_above_hull_meV_per_atom": 41, "magnetic_order": "none"}, "notes_on_the_results": {"notes": ["The remaining notes are on the crystal's structure and ground state.", "The crystal's relaxation moved far from the starting structure.", "At its size, the gap in r²SCAN is typically 20 to 40% too narrow, by our tests, and can be under half the real one."]}, "run_times": {"this_property": ["Our DFT code, r²SCAN single point with Bader charges (20 atoms, 96 k-points): 13 s on 16 vCPUs (Intel Xeon)."]}}